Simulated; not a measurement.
{"material": "amorphous SiO₂/largely crystalline HfO₂ with an oxide layer of 75% V and 25% Zr", "family": "dipole layers between amorphous silica and largely crystalline hafnia", "design": {"dopant": "Zr", "codopant": "V", "share": 75}, "added_cations_1e14_per_cm2": {"V": 5.44, "Zr": 1.81}, "method": "Learned potentials made this structure. NEP89 quenched the two films, and PET-MAD relaxed them, and then, with every mass set to 25 u, melted the middle of the stack at 5000 K, held it at 3200 K for 4.5 ps, cooled it to 1400 K in 9 ps and then to 100 K, and relaxed it. r²SCAN at 500 eV (PAW, Γ point, dipole correction) then relaxed it for up to 12 steps, towards 0.12 eV/Å. Atoms tagged 0 stayed where the potentials put them, and those tagged 2 moved as one body. The undoped stacks' and crystalline oxides' values were calculated beforehand in the DFT code, with the same PAW files. A threshold shift is the vacuum step of a blank, which is the same stack with a layer of HfO₂, less this stack's.", "check_against_measurements": "This method missed its check: for six elements, differences between mean shifts were 0.32 V off, where 0.25 was allowed and predicting no change gives 0.44. That supports a large change's direction, and not its size. The other quantities are unchecked. No measured shift was compared for V. No measured shift was compared for Zr.", "limits": "There is no silicon channel, gate metal or fixed charge, and the layer was put at the interface by hand. The potentials have no explicit long-range electrostatics. PET-MAD's energies favour large dipoles more than r²SCAN's do, so it probably exaggerates differences between layers. The slab's free faces can set its gap. The melt's height is fixed by an assumed volume for each oxide, which the added thickness mostly repeats.", "note": "This is one small glass. Its step scatters from glass to glass by 0.6 to 1.2 V, depending on the layer, so only the mean of many is a prediction. A state's shares are as the DFT code divides it among the atoms, and another division would give other shares.", "zero_of_the_shifts": "The blank only adds HfO₂ to HfO₂, which should shift nothing, yet its vacuum step lies 0.26 ± 0.05 V from that of the stack with no layer, for an unknown cause. So the zero of these shifts is unsure by about that much, and those from the blank were mostly more negative than the measured ones. This layer's mean shift is negative from the blank and positive from the stack with no layer, so the calculation doesn't show which way it moves a threshold.", "threshold_shift_of_all_cells_V": {"mean": -0.141, "standard_error": 0.065, "cells": 125, "mean_from_the_stack_with_no_layer": 0.126}, "r2SCAN": {"vacuum_step_hafnia_less_silica_eV": -1.745, "slab_gap_eV": 2.087, "highest_filled_state_shares": {"Si": 0.0, "O": 0.94, "Hf": 0.05, "V": 0.01, "Zr": 0.0}, "lowest_empty_state_shares": {"Si": 0.02, "O": 0.21, "Hf": 0.0, "V": 0.76, "Zr": 0.0}, "threshold_shift_V": 0.266, "largest_force_left_eV_per_angstrom": 1.067, "dopants": {"V": {"effective_coordination_number": 3.87, "oxygen_bond_angstrom": 1.734, "share_of_its_oxygens_on_Si": 0.21, "share_of_its_oxygens_on_Hf": 0.42}, "Zr": {"effective_coordination_number": 5.02, "oxygen_bond_angstrom": 2.063, "share_of_its_oxygens_on_Si": 0.36, "share_of_its_oxygens_on_Hf": 0.18}}, "Si_O_Si_bridges": 43, "oxygens_on_one_Si": 10, "O_O_bonds": 0}, "structure_from_the_learned_potentials": {"cell_angstrom": [10.5, 10.5, 30.0], "elements": "Si O Si O O O O O O Si O O Si O O O Si O O O Si O O O Si O O O O O Si O Si Si Si Si Si Si O O O O O Si Si O O O Si O O Si O Si Si O O Si O Si O O O O Si O O O O O Si O O Hf O O O O O O O O Hf Hf O Hf O O Hf O O O O O O O O O Hf Hf Hf Hf Hf Hf Hf O Hf O O O O O Hf Hf Hf Hf O O O Hf O O O Hf O O O Hf O O O O O Hf Hf O O O O Hf O Hf O O V O O O V O V O O O O Zr O V O O O O O V V O O O O Zr O", "tags": "001010011000010001111111000001010000111000110110110101100110010001101110211221221112112121212112221212111221111211212211222211222212122112121221111111111111111111111111111", "positions_angstrom": [[4.132, 8.754, 6.044], [2.688, 8.373, 5.343], [9.401, 7.396, 13.286], [7.721, 10.191, 6.406], [6.103, 1.74, 16.97], [3.812, 10.216, 6.652], [1.936, 1.716, 6.163], [4.1, 0.039, 10.569], [0.3, 2.99, 15.84], [5.612, 3.394, 6.756], [0.353, 2.418, 8.253], [10.269, 0.332, 6.759], [8.254, 7.881, 8.58], [9.24, 2.664, 10.438], [8.756, 3.938, 8.015], [3.432, 5.638, 8.463], [9.342, 2.672, 8.846], [2.429, 2.24, 10.809], [6.054, 4.62, 17.443], [6.883, 5.012, 10.417], [3.227, 8.289, 13.733], [4.388, 3.964, 10.721], [8.026, 3.553, 12.557], [1.31, 6.517, 10.029], [0.407, 1.832, 6.714], [3.043, 1.366, 8.432], [9.001, 9.326, 8.563], [4.945, 4.82, 6.333], [0.233, 7.231, 5.664], [0.234, 6.906, 12.435], [9.237, 6.753, 6.103], [3.482, 7.939, 9.871], [8.638, 3.799, 6.388], [2.546, 6.866, 9.088], [3.883, 5.871, 6.908], [1.753, 7.31, 6.19], [0.622, 5.787, 11.285], [4.14, 2.942, 14.436], [1.814, 10.139, 10.157], [9.83, 2.774, 5.887], [2.514, 5.866, 6.012], [5.71, 3.415, 8.361], [8.261, 0.88, 12.151], [8.468, 0.04, 13.54], [7.04, 8.724, 6.187], [3.302, 3.165, 13.089], [9.724, 7.039, 14.847], [8.46, 1.379, 8.368], [5.866, 3.738, 10.002], [7.486, 10.004, 16.832], [4.424, 7.41, 6.933], [8.144, 5.933, 10.956], [5.634, 8.903, 5.382], [3.0, 3.566, 11.546], [8.022, 2.342, 11.483], [9.16, 6.843, 7.726], [8.917, 5.226, 5.675], [2.828, 0.939, 9.958], [8.044, 7.308, 10.072], [3.354, 1.25, 6.864], [6.888, 8.104, 7.708], [9.642, 5.29, 10.774], [7.098, 3.296, 6.091], [4.581, 2.198, 6.352], [8.854, 0.055, 7.518], [9.435, 0.889, 14.533], [2.858, 8.763, 12.252], [1.863, 7.658, 7.81], [8.159, 6.442, 12.585], [0.837, 5.6, 17.057], [3.087, 9.242, 10.742], [8.114, 7.74, 5.44], [9.129, 1.523, 24.603], [7.344, 1.526, 18.751], [5.847, 0.091, 19.402], [6.32, 1.521, 24.653], [9.13, 5.026, 24.601], [10.474, 8.358, 20.237], [1.39, 3.272, 22.842], [3.885, 8.522, 24.604], [4.132, 6.825, 16.37], [8.091, 4.939, 21.09], [1.594, 8.583, 19.011], [10.424, 10.27, 24.23], [8.401, 10.227, 19.096], [3.99, 3.374, 20.544], [3.88, 1.528, 24.599], [6.277, 6.043, 15.349], [7.757, 1.523, 23.13], [10.445, 5.174, 20.087], [3.921, 6.771, 22.644], [0.72, 2.95, 18.816], [9.136, 8.524, 24.604], [5.575, 2.874, 19.332], [5.259, 4.982, 20.948], [3.877, 5.026, 24.605], [6.319, 5.021, 24.654], [3.915, 3.279, 22.644], [4.617, 3.16, 17.286], [5.174, 6.772, 24.23], [6.91, 8.765, 19.286], [2.509, 5.024, 23.128], [6.655, 4.861, 19.486], [9.186, 6.772, 20.565], [3.996, 6.703, 20.49], [6.64, 3.273, 22.84], [10.427, 6.772, 24.226], [3.127, 1.625, 17.991], [8.891, 1.706, 17.327], [8.032, 1.559, 20.859], [2.631, 9.345, 14.78], [9.166, 3.271, 22.646], [9.493, 3.243, 20.561], [1.517, 4.941, 18.81], [7.757, 5.023, 23.13], [4.105, 10.138, 20.344], [9.169, 10.271, 22.646], [1.07, 5.023, 24.651], [5.078, 6.268, 18.847], [9.649, 10.406, 20.632], [1.07, 1.521, 24.657], [6.326, 8.524, 24.656], [6.643, 10.272, 22.838], [5.169, 3.273, 24.228], [8.241, 3.536, 15.36], [3.273, 1.483, 20.875], [6.645, 6.774, 22.843], [5.177, 10.271, 24.228], [1.393, 10.273, 22.842], [3.92, 10.269, 22.647], [2.756, 8.574, 20.92], [9.17, 6.774, 22.644], [1.75, 4.642, 11.633], [2.512, 8.524, 23.13], [2.506, 1.523, 23.131], [0.034, 1.642, 21.045], [2.66, 4.943, 20.958], [1.396, 6.774, 22.836], [7.591, 6.709, 19.391], [10.42, 3.271, 24.23], [5.275, 8.373, 20.49], [7.762, 8.523, 23.131], [1.076, 8.521, 24.653], [8.055, 8.575, 21.043], [9.388, 2.26, 15.772], [3.258, 9.629, 18.501], [4.036, 4.134, 15.565], [8.13, 3.422, 19.062], [5.578, 6.487, 17.08], [0.905, 0.088, 19.328], [6.396, 0.229, 15.932], [6.361, 7.917, 17.469], [8.995, 8.993, 13.214], [5.73, 2.844, 14.114], [6.986, 0.044, 14.271], [7.02, 4.341, 14.059], [6.612, 2.438, 10.646], [4.682, 6.369, 14.404], [4.981, 9.833, 16.186], [3.718, 1.662, 15.379], [5.237, 5.374, 13.196], [1.116, 0.707, 16.823], [3.326, 4.038, 18.641], [10.492, 7.035, 16.521], [1.426, 1.426, 18.294], [9.321, 7.154, 17.596], [2.41, 6.745, 19.113], [4.887, 8.041, 13.866], [1.075, 8.322, 17.056], [3.082, 10.458, 16.332], [2.9, 6.709, 14.052]]}, "structure_after_r2SCAN": {"cell_angstrom": [10.5, 10.5, 30.0], "elements": "Si O Si O O O O O O Si O O Si O O O Si O O O Si O O O Si O O O O O Si O Si Si Si Si Si Si O O O O O Si Si O O O Si O O Si O Si Si O O Si O Si O O O O Si O O O O O Si O O Hf O O O O O O O O Hf Hf O Hf O O Hf O O O O O O O O O Hf Hf Hf Hf Hf Hf Hf O Hf O O O O O Hf Hf Hf Hf O O O Hf O O O Hf O O O Hf O O O O O Hf Hf O O O O Hf O Hf O O V O O O V O V O O O O Zr O V O O O O O V V O O O O Zr O", "tags": "001010011000010001111111000001010000111000110110110101100110010001101110211221221112112121212112221212111221111211212211222211222212122112121221111111111111111111111111111", "positions_angstrom": [[4.132, 8.754, 6.044], [2.688, 8.373, 5.343], [9.363, 7.245, 13.273], [7.721, 10.191, 6.406], [6.161, 1.501, 16.613], [3.812, 10.216, 6.652], [1.936, 1.716, 6.163], [3.983, 0.037, 10.618], [0.366, 2.654, 15.667], [5.612, 3.394, 6.756], [0.353, 2.418, 8.253], [10.269, 0.332, 6.759], [8.254, 7.881, 8.58], [9.227, 2.672, 10.433], [8.756, 3.938, 8.015], [3.432, 5.638, 8.463], [9.342, 2.672, 8.846], [2.231, 2.167, 10.707], [6.027, 4.328, 17.038], [6.86, 4.944, 10.415], [3.192, 8.042, 13.496], [4.316, 3.822, 10.647], [7.997, 3.35, 12.585], [1.34, 6.573, 10.093], [0.407, 1.832, 6.714], [3.043, 1.366, 8.432], [9.001, 9.326, 8.563], [4.945, 4.82, 6.333], [0.233, 7.231, 5.664], [0.227, 6.74, 12.505], [9.237, 6.753, 6.103], [3.565, 7.944, 9.755], [8.638, 3.799, 6.388], [2.546, 6.866, 9.088], [3.883, 5.871, 6.908], [1.753, 7.31, 6.19], [0.602, 5.734, 11.256], [4.076, 2.688, 14.217], [1.76, 10.037, 10.005], [9.83, 2.774, 5.887], [2.514, 5.866, 6.012], [5.71, 3.415, 8.361], [8.281, 0.709, 11.907], [8.394, -0.154, 13.287], [7.04, 8.724, 6.187], [3.178, 2.925, 12.932], [9.618, 6.92, 14.887], [8.46, 1.379, 8.368], [5.833, 3.68, 9.99], [7.497, 9.825, 16.382], [4.424, 7.41, 6.933], [8.117, 5.891, 10.914], [5.634, 8.903, 5.382], [2.9, 3.446, 11.423], [8.002, 2.23, 11.413], [9.16, 6.843, 7.726], [8.917, 5.226, 5.675], [2.724, 0.876, 9.909], [8.004, 7.276, 10.053], [3.354, 1.25, 6.864], [6.888, 8.104, 7.708], [9.63, 5.28, 10.696], [7.098, 3.296, 6.091], [4.581, 2.198, 6.352], [8.854, 0.055, 7.518], [9.296, 0.714, 14.32], [2.715, 8.558, 12.07], [1.863, 7.658, 7.81], [8.145, 6.345, 12.538], [0.886, 5.284, 16.608], [3.035, 9.185, 10.642], [8.114, 7.74, 5.44], [9.104, 1.144, 24.19], [7.283, 1.109, 18.413], [5.741, -0.264, 19.002], [6.295, 1.142, 24.241], [9.105, 4.646, 24.188], [10.517, 8.132, 20.257], [1.365, 2.893, 22.429], [3.86, 8.142, 24.192], [4.128, 6.611, 16.024], [8.06, 4.627, 20.652], [1.415, 8.175, 18.753], [10.399, 9.891, 23.817], [8.265, 9.791, 18.731], [3.945, 2.992, 20.144], [3.855, 1.149, 24.186], [6.315, 5.822, 15.044], [7.733, 1.144, 22.718], [10.463, 4.829, 19.823], [3.896, 6.392, 22.232], [0.517, 2.73, 18.476], [9.111, 8.145, 24.191], [5.498, 2.506, 18.908], [5.204, 4.618, 20.51], [3.852, 4.646, 24.192], [6.294, 4.642, 24.242], [3.89, 2.9, 22.232], [4.616, 2.883, 16.928], [5.149, 6.393, 23.817], [6.798, 8.362, 18.959], [2.484, 4.644, 22.716], [6.648, 4.522, 19.091], [9.209, 6.459, 20.083], [3.936, 6.34, 20.091], [6.615, 2.893, 22.428], [10.402, 6.393, 23.813], [2.579, 1.229, 17.695], [9.19, 1.268, 17.208], [7.973, 1.183, 20.456], [2.658, 9.114, 14.533], [9.141, 2.892, 22.234], [9.49, 2.901, 20.109], [1.465, 4.548, 18.484], [7.732, 4.644, 22.717], [4.027, 9.776, 19.991], [9.144, 9.892, 22.233], [1.046, 4.644, 24.239], [5.077, 5.992, 18.462], [9.579, 10.032, 20.236], [1.045, 1.142, 24.245], [6.302, 8.145, 24.243], [6.619, 9.892, 22.425], [5.145, 2.894, 23.815], [8.233, 3.182, 15.35], [3.247, 1.113, 20.504], [6.62, 6.394, 22.431], [5.152, 9.892, 23.816], [1.368, 9.894, 22.429], [3.895, 9.89, 22.234], [2.68, 8.203, 20.52], [9.145, 6.395, 22.231], [1.706, 4.558, 11.542], [2.488, 8.144, 22.717], [2.481, 1.144, 22.718], [-0.003, 1.251, 20.562], [2.61, 4.553, 20.526], [1.371, 6.395, 22.423], [7.632, 6.333, 18.834], [10.395, 2.892, 23.818], [5.19, 8.016, 20.156], [7.737, 8.143, 22.718], [1.052, 8.142, 24.24], [7.968, 8.133, 20.632], [9.426, 1.951, 15.619], [3.115, 9.278, 18.204], [4.143, 4.008, 15.204], [8.047, 3.039, 18.662], [5.575, 6.251, 16.722], [0.601, -0.376, 18.693], [6.314, -0.009, 15.552], [6.373, 7.69, 17.043], [9.0, 8.827, 13.114], [5.653, 2.434, 13.88], [6.865, -0.183, 13.877], [6.902, 3.956, 14.082], [6.579, 2.372, 10.618], [4.655, 6.098, 14.107], [4.901, 9.64, 15.926], [3.653, 1.572, 15.35], [5.263, 5.062, 12.964], [0.93, 0.236, 16.209], [3.25, 3.628, 18.231], [10.682, 6.799, 16.391], [0.891, 1.064, 17.688], [10.102, 7.047, 18.053], [2.351, 6.392, 18.738], [4.85, 7.761, 13.547], [1.424, 7.952, 16.542], [2.951, 10.137, 16.188], [2.886, 6.443, 13.776]]}, "run_times": ["melt and quench of 2 cells with the learned potential PET-MAD, 64 runs (171 atoms): 2,370 to 6,006 s each on 4 vCPUs (AMD EPYC, Intel Xeon).", "r²SCAN relaxation, 128 runs (171 atoms): 114 to 1,258 s each on 16 vCPUs (AMD EPYC, Intel Xeon).", "HSE06 single point, 3 runs (171 atoms): 1,173 to 1,382 s each on 16 vCPUs (Intel Xeon)."]}